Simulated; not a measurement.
{"material": "amorphous Sm₀.₇Mg₀.₃O₁.₃₅ on GaN", "family": "amorphous insulators on GaN and silicon carbide", "design": {"channel": "GaN", "host": "Sm", "guest": "Mg", "share": 0.3, "nitrogen": 0}, "what": "one periodic stack of amorphous Sm₀.₇Mg₀.₃O₁.₃₅ and GaN(0001), with two interfaces", "formula": "Ga120Mg14Sm32H18N120O71", "method": "Quenched from the melt with the learned potential PET-MAD, and partly relaxed in r²SCAN (our DFT code) with the channel's inner planes held. The barriers use this stack's line-up, HSE06 edges for the channel, and dielectric-dependent PBE0 edges for the vibrating glass. The channel is two mirrored halves, whose backs are capped with hydrogen and face each other across a gap.", "check_against_measurements": {"summary": "Barriers for holes were compared with 18 photoemission values from three groups, mostly of simple oxides on GaN. A change of insulator within one group's values was 0.63 eV off, against 1.03 eV for predicting no change, but among the metal oxides alone it was hardly better than predicting no change. Barriers for electrons failed the same check (1.6 eV off, no better than no change), and oxynitrides, the interface's own dipole and the other properties are unchecked.", "properties": {"barrier for holes": {"bar": "missed, with an error in a change of 0.63 eV, where 0.5 was allowed and predicting no change gives 1.03", "least_change_taken_as_resolved": "0.65 eV"}}, "failed": {"barrier for electrons": "an error in a change of 1.63 eV, against a bar of 0.50 and 1.60 for predicting no change"}}, "known_limit": "Against 12 measured cases on GaN and SiC, ten of this method's conduction edges were within about 0.8 eV, as often high as low. MgO's was about 3 eV too low, and that of an oxide of Al and Ti 1.5 eV too high. So a change in the barrier for electrons between insulators was no better than predicting none. Where our DFT code holds a lanthanide's 4f shell in the core, it uses pslibrary's PAW files with an added f projector. That projector was set by agreement with VASP, so a repeat in VASP isn't wholly independent.", "caveats": ["The learned potential treated Sm as Y. DFT has Sm with its 4f shell in the core, so the edges leave out any 4f levels.", "By our own rule, a cell is partly crystallised if its cations' strongest Bragg peak is over half a perfect crystal's. Glassy ones have 0.15 to 0.4 of it, and some lie between.", "The hybrid's gaps of these glasses can miss those of real films by about 2 eV either way. Silica's is 9.9 eV against a measured 8.9 (Afanas'ev and Stesmans, 2000), and MgO's barriers on GaN are 2.3 eV for holes and 0.1 for electrons, against a measured 1.2 and 2.8 (Supardan and colleagues, 2019)."], "quench_ps": 13.8, "partly_crystallised": false, "strongest_bragg_peak_of_the_cations": 0.234, "barriers_ev": {"electrons": 1.286, "holes": 0.881}, "r2scan_gap_at_one_k_point_ev": 2.313, "largest_force_left_ev_angstrom": 0.295, "structure_from_learned_potential": {"lattice_angstrom": [[9.567, 5.524, 0.0], [-9.567, 5.524, 0.0], [0.0, 0.0, 46.384]], "sites_fractional": [["Ga", 0.9966, 0.4984, 0.6058], ["Ga", 0.1666, 0.8375, 0.6067], ["Ga", 0.9982, 0.0007, 0.5967], ["Ga", 0.1623, 0.3309, 0.6047], ["Ga", 0.3358, 0.6622, 0.605], ["Ga", 0.3336, 0.168, 0.6067], ["Ga", 0.4983, 0.4963, 0.6058], ["Ga", 0.6614, 0.8322, 0.6064], ["Ga", 0.4894, 0.995, 0.6034], ["Ga", 0.6654, 0.3323, 0.6048], ["Ga", 0.8315, 0.6664, 0.6079], ["Ga", 0.8237, 0.1636, 0.6041], ["N", 0.1665, 0.6682, 0.5929], ["N", 0.3258, 0.0002, 0.5904], ["N", 0.1664, 0.1663, 0.5907], ["N", 0.3312, 0.4941, 0.5906], ["N", 0.4981, 0.8308, 0.5905], ["N", 0.4985, 0.3321, 0.5909], ["N", 0.6662, 0.6671, 0.5927], ["N", 0.8292, 0.9981, 0.591], ["N", 0.6589, 0.1629, 0.5903], ["N", 0.8331, 0.5034, 0.5916], ["N", 0.9969, 0.8313, 0.5919], ["N", 0.9942, 0.3306, 0.5913], ["Ga", 0.167, 0.6669, 0.5499], ["Ga", 0.3321, 0.0003, 0.5489], ["Ga", 0.1695, 0.1689, 0.5482], ["Ga", 0.3338, 0.4996, 0.549], ["Ga", 0.4996, 0.8327, 0.5489], ["Ga", 0.4999, 0.3333, 0.5493], ["Ga", 0.6667, 0.6664, 0.55], ["Ga", 0.8305, 0.9995, 0.5481], ["Ga", 0.6652, 0.1666, 0.5487], ["Ga", 0.8333, 0.5005, 0.5495], ["Ga", 0.9996, 0.8304, 0.5486], ["Ga", 0.9995, 0.3335, 0.5491], ["N", 0.0, 0.5, 0.5351], ["N", 0.1667, 0.8333, 0.5351], ["N", 0.0, 0.0, 0.5351], ["N", 0.1667, 0.3333, 0.5351], ["N", 0.3333, 0.6667, 0.5351], ["N", 0.3333, 0.1667, 0.5351], ["N", 0.5, 0.5, 0.5351], ["N", 0.6667, 0.8333, 0.5351], ["N", 0.5, 0.0, 0.5351], ["N", 0.6667, 0.3333, 0.5351], ["N", 0.8333, 0.6667, 0.5351], ["N", 0.8333, 0.1667, 0.5351], ["Ga", 0.0, 0.5, 0.4929], ["Ga", 0.1667, 0.8333, 0.4929], ["Ga", 0.0, 0.0, 0.4929], ["Ga", 0.1667, 0.3333, 0.4929], ["Ga", 0.3333, 0.6667, 0.4929], ["Ga", 0.3333, 0.1667, 0.4929], ["Ga", 0.5, 0.5, 0.4929], ["Ga", 0.6667, 0.8333, 0.4929], ["Ga", 0.5, 0.0, 0.4929], ["Ga", 0.6667, 0.3333, 0.4929], ["Ga", 0.8333, 0.6667, 0.4929], ["Ga", 0.8333, 0.1667, 0.4929], ["N", 0.1667, 0.6667, 0.4791], ["N", 0.3333, 1.0, 0.4791], ["N", 0.1667, 0.1667, 0.4791], ["N", 0.3333, 0.5, 0.4791], ["N", 0.5, 0.8333, 0.4791], ["N", 0.5, 0.3333, 0.4791], ["N", 0.6667, 0.6667, 0.4791], ["N", 0.8333, 1.0, 0.4791], ["N", 0.6667, 0.1667, 0.4791], ["N", 0.8333, 0.5, 0.4791], ["N", 0.0, 0.8333, 0.4791], ["N", 1.0, 0.3333, 0.4791], ["Ga", 0.1667, 0.6667, 0.4369], ["Ga", 0.3333, 1.0, 0.4369], ["Ga", 0.1667, 0.1667, 0.4369], ["Ga", 0.3333, 0.5, 0.4369], ["Ga", 0.5, 0.8333, 0.4369], ["Ga", 0.5, 0.3333, 0.4369], ["Ga", 0.6667, 0.6667, 0.4369], ["Ga", 0.8333, 1.0, 0.4369], ["Ga", 0.6667, 0.1667, 0.4369], ["Ga", 0.8333, 0.5, 0.4369], ["Ga", 0.0, 0.8333, 0.4369], ["Ga", 1.0, 0.3333, 0.4369], ["N", 0.0, 0.5, 0.4231], ["N", 0.1667, 0.8333, 0.4231], ["N", 0.0, 0.0, 0.4231], ["N", 0.1667, 0.3333, 0.4231], ["N", 0.3333, 0.6667, 0.4231], ["N", 0.3333, 0.1667, 0.4231], ["N", 0.5, 0.5, 0.4231], ["N", 0.6667, 0.8333, 0.4231], ["N", 0.5, 0.0, 0.4231], ["N", 0.6667, 0.3333, 0.4231], ["N", 0.8333, 0.6667, 0.4231], ["N", 0.8333, 0.1667, 0.4231], ["Ga", 0.0, 0.5, 0.3809], ["Ga", 0.1667, 0.8333, 0.3809], ["Ga", 0.0, 0.0, 0.3809], ["Ga", 0.1667, 0.3333, 0.3809], ["Ga", 0.3333, 0.6667, 0.3809], ["Ga", 0.3333, 0.1667, 0.3809], ["Ga", 0.5, 0.5, 0.3809], ["Ga", 0.6667, 0.8333, 0.3809], ["Ga", 0.5, 0.0, 0.3809], ["Ga", 0.6667, 0.3333, 0.3809], ["Ga", 0.8333, 0.6667, 0.3809], ["Ga", 0.8333, 0.1667, 0.3809], ["N", 0.1667, 0.6667, 0.3671], ["N", 0.3333, 1.0, 0.3671], ["N", 0.1667, 0.1667, 0.3671], ["N", 0.3333, 0.5, 0.3671], ["N", 0.5, 0.8333, 0.3671], ["N", 0.5, 0.3333, 0.3671], ["N", 0.6667, 0.6667, 0.3671], ["N", 0.8333, 1.0, 0.3671], ["N", 0.6667, 0.1667, 0.3671], ["N", 0.8333, 0.5, 0.3671], ["N", 0.0, 0.8333, 0.3671], ["N", 1.0, 0.3333, 0.3671], ["H", 0.3333, 1.0, 0.3451], ["H", 0.1667, 0.1667, 0.3451], ["H", 0.3333, 0.5, 0.3451], ["H", 0.5, 0.8333, 0.3451], ["H", 0.6667, 0.6667, 0.3451], ["H", 0.6667, 0.1667, 0.3451], ["H", 0.8333, 0.5, 0.3451], ["H", 0.0, 0.8333, 0.3451], ["H", 1.0, 0.3333, 0.3451], ["Ga", 0.0019, 0.5005, 0.9978], ["Ga", 0.1652, 0.8339, 0.0015], ["Ga", 0.0025, 0.0122, 0.0007], ["Ga", 0.1781, 0.3358, 0.9989], ["Ga", 0.3375, 0.6654, 0.9977], ["Ga", 0.3351, 0.1668, 0.9996], ["Ga", 0.5052, 0.5045, 0.0019], ["Ga", 0.6697, 0.8402, 0.9988], ["Ga", 0.497, 0.9986, 0.0005], ["Ga", 0.6636, 0.3379, 0.997], ["Ga", 0.8331, 0.6703, 0.0077], ["Ga", 0.831, 0.1673, 0.9999], ["N", 0.1683, 0.666, 0.0126], ["N", 0.3315, 0.9998, 0.0144], ["N", 0.172, 0.1704, 0.0148], ["N", 0.3369, 0.5037, 0.0142], ["N", 0.5006, 0.8333, 0.0135], ["N", 0.5006, 0.3344, 0.014], ["N", 0.6697, 0.6744, 0.0152], ["N", 0.8331, 0.0036, 0.0144], ["N", 0.6652, 0.1706, 0.0128], ["N", 0.8346, 0.5018, 0.0127], ["N", 0.0001, 0.8396, 0.0138], ["N", 0.0042, 0.3343, 0.0119], ["Ga", 0.1674, 0.6659, 0.0553], ["Ga", 0.3338, 0.0008, 0.0562], ["Ga", 0.1682, 0.168, 0.0562], ["Ga", 0.3331, 0.5006, 0.0559], ["Ga", 0.4997, 0.8328, 0.0555], ["Ga", 0.5, 0.3327, 0.0558], ["Ga", 0.6653, 0.6679, 0.0572], ["Ga", 0.8328, 0.0002, 0.056], ["Ga", 0.6664, 0.1672, 0.0553], ["Ga", 0.8332, 0.4976, 0.0561], ["Ga", 0.0018, 0.8361, 0.0569], ["Ga", 0.0011, 0.3332, 0.0549], ["N", 0.0, 0.5, 0.0698], ["N", 0.1667, 0.8333, 0.0698], ["N", 0.0, 0.0, 0.0698], ["N", 0.1667, 0.3333, 0.0698], ["N", 0.3333, 0.6667, 0.0698], ["N", 0.3333, 0.1667, 0.0698], ["N", 0.5, 0.5, 0.0698], ["N", 0.6667, 0.8333, 0.0698], ["N", 0.5, 0.0, 0.0698], ["N", 0.6667, 0.3333, 0.0698], ["N", 0.8333, 0.6667, 0.0698], ["N", 0.8333, 0.1667, 0.0698], ["Ga", 0.0, 0.5, 0.112], ["Ga", 0.1667, 0.8333, 0.112], ["Ga", 0.0, 0.0, 0.112], ["Ga", 0.1667, 0.3333, 0.112], ["Ga", 0.3333, 0.6667, 0.112], ["Ga", 0.3333, 0.1667, 0.112], ["Ga", 0.5, 0.5, 0.112], ["Ga", 0.6667, 0.8333, 0.112], ["Ga", 0.5, 0.0, 0.112], ["Ga", 0.6667, 0.3333, 0.112], ["Ga", 0.8333, 0.6667, 0.112], ["Ga", 0.8333, 0.1667, 0.112], ["N", 0.1667, 0.6667, 0.1258], ["N", 0.3333, 1.0, 0.1258], ["N", 0.1667, 0.1667, 0.1258], ["N", 0.3333, 0.5, 0.1258], ["N", 0.5, 0.8333, 0.1258], ["N", 0.5, 0.3333, 0.1258], ["N", 0.6667, 0.6667, 0.1258], ["N", 0.8333, 1.0, 0.1258], ["N", 0.6667, 0.1667, 0.1258], ["N", 0.8333, 0.5, 0.1258], ["N", 0.0, 0.8333, 0.1258], ["N", 1.0, 0.3333, 0.1258], ["Ga", 0.1667, 0.6667, 0.168], ["Ga", 0.3333, 1.0, 0.168], ["Ga", 0.1667, 0.1667, 0.168], ["Ga", 0.3333, 0.5, 0.168], ["Ga", 0.5, 0.8333, 0.168], ["Ga", 0.5, 0.3333, 0.168], ["Ga", 0.6667, 0.6667, 0.168], ["Ga", 0.8333, 1.0, 0.168], ["Ga", 0.6667, 0.1667, 0.168], ["Ga", 0.8333, 0.5, 0.168], ["Ga", 0.0, 0.8333, 0.168], ["Ga", 1.0, 0.3333, 0.168], ["N", 0.0, 0.5, 0.1818], ["N", 0.1667, 0.8333, 0.1818], ["N", 0.0, 0.0, 0.1818], ["N", 0.1667, 0.3333, 0.1818], ["N", 0.3333, 0.6667, 0.1818], ["N", 0.3333, 0.1667, 0.1818], ["N", 0.5, 0.5, 0.1818], ["N", 0.6667, 0.8333, 0.1818], ["N", 0.5, 0.0, 0.1818], ["N", 0.6667, 0.3333, 0.1818], ["N", 0.8333, 0.6667, 0.1818], ["N", 0.8333, 0.1667, 0.1818], ["Ga", 0.0, 0.5, 0.224], ["Ga", 0.1667, 0.8333, 0.224], ["Ga", 0.0, 0.0, 0.224], ["Ga", 0.1667, 0.3333, 0.224], ["Ga", 0.3333, 0.6667, 0.224], ["Ga", 0.3333, 0.1667, 0.224], ["Ga", 0.5, 0.5, 0.224], ["Ga", 0.6667, 0.8333, 0.224], ["Ga", 0.5, 0.0, 0.224], ["Ga", 0.6667, 0.3333, 0.224], ["Ga", 0.8333, 0.6667, 0.224], ["Ga", 0.8333, 0.1667, 0.224], ["N", 0.1667, 0.6667, 0.2378], ["N", 0.3333, 1.0, 0.2378], ["N", 0.1667, 0.1667, 0.2378], ["N", 0.3333, 0.5, 0.2378], ["N", 0.5, 0.8333, 0.2378], ["N", 0.5, 0.3333, 0.2378], ["N", 0.6667, 0.6667, 0.2378], ["N", 0.8333, 1.0, 0.2378], ["N", 0.6667, 0.1667, 0.2378], ["N", 0.8333, 0.5, 0.2378], ["N", 0.0, 0.8333, 0.2378], ["N", 1.0, 0.3333, 0.2378], ["H", 0.3333, 1.0, 0.2598], ["H", 0.1667, 0.1667, 0.2598], ["H", 0.3333, 0.5, 0.2598], ["H", 0.5, 0.8333, 0.2598], ["H", 0.6667, 0.6667, 0.2598], ["H", 0.6667, 0.1667, 0.2598], ["H", 0.8333, 0.5, 0.2598], ["H", 0.0, 0.8333, 0.2598], ["H", 1.0, 0.3333, 0.2598], ["Mg", 0.5141, 0.316, 0.6647], ["Sm", 0.9695, 0.2818, 0.669], ["Sm", 0.1665, 0.2699, 0.7888], ["O", 0.3687, 0.8229, 0.8121], ["Mg", 0.1115, 0.6515, 0.7942], ["O", 0.8464, 0.3256, 0.847], ["Sm", 0.6289, 0.1705, 0.7307], ["Sm", 0.5996, 0.189, 0.851], ["Mg", 0.363, 0.1665, 0.7175], ["Sm", 0.2277, 0.84, 0.7338], ["O", 0.2114, 0.3528, 0.9591], ["O", 0.3475, 0.8148, 0.6992], ["O", 0.5041, 0.4889, 0.6458], ["O", 0.1169, 0.8329, 0.7799], ["O", 0.9049, 0.6336, 0.8865], ["O", 0.8191, 0.1591, 0.9597], ["Sm", 0.6146, 0.9935, 0.668], ["O", 0.0203, 0.0667, 0.8583], ["O", 0.4265, 0.9867, 0.7576], ["O", 0.4756, 0.9888, 0.9609], ["O", 0.6725, 0.0034, 0.8356], ["O", 0.4839, 0.6222, 0.7033], ["O", 0.3413, 0.1728, 0.6457], ["O", 0.2027, 0.989, 0.7045], ["Sm", 0.8456, 0.9977, 0.7359], ["O", 0.4765, 0.7321, 0.7624], ["Sm", 0.5223, 0.4792, 0.7323], ["O", 0.176, 0.6446, 0.7538], ["Sm", 0.3205, 0.9955, 0.7994], ["O", 0.0586, 0.0978, 0.7574], ["O", 0.1577, 0.9608, 0.8897], ["O", 0.4979, 0.1464, 0.6923], ["O", 0.5359, 0.5294, 0.9636], ["Sm", 0.3197, 0.4554, 0.6714], ["Sm", 0.0306, 0.4714, 0.7282], ["O", 0.4481, 0.5606, 0.9087], ["Mg", 0.5304, 0.6792, 0.9435], ["O", 0.1407, 0.4779, 0.8], ["Sm", 0.6616, 0.6828, 0.6735], ["O", 0.327, 0.162, 0.9597], ["Sm", 0.0241, 0.3218, 0.9382], ["Mg", 0.3166, 0.8212, 0.9468], ["O", 0.112, 0.6596, 0.8398], ["Mg", 0.4802, 0.7814, 0.7213], ["O", 0.9931, 0.4929, 0.6457], ["O", 0.3776, 0.7306, 0.8724], ["O", 0.6662, 0.5648, 0.7726], ["Mg", 0.3348, 0.0143, 0.6661], ["O", 0.0164, 0.0565, 0.9623], ["O", 0.7578, 0.8591, 0.7837], ["Mg", 0.8454, 0.9929, 0.9412], ["Mg", 0.739, 0.0355, 0.8824], ["Mg", 0.5563, 0.812, 0.8529], ["O", 0.5879, 0.183, 0.8034], ["Sm", 0.6385, 0.1588, 0.9385], ["O", 0.7618, 0.1371, 0.7646], ["Sm", 0.8801, 0.7273, 0.7843], ["O", 0.9676, 0.1433, 0.7017], ["O", 0.4471, 0.9605, 0.6416], ["O", 0.9912, 0.4904, 0.9579], ["O", 0.3907, 0.452, 0.7776], ["O", 0.658, 0.8414, 0.6461], ["Mg", 0.2848, 0.554, 0.7649], ["O", 0.6431, 0.9735, 0.715], ["Sm", 0.0089, 0.8487, 0.6824], ["Sm", 0.1955, 0.6779, 0.6668], ["O", 0.204, 0.7336, 0.913], ["O", 0.3657, 0.0372, 0.8477], ["Sm", 0.5295, 0.3507, 0.7942], ["O", 0.3559, 0.6757, 0.9575], ["Sm", 0.876, 0.5475, 0.8442], ["O", 0.1125, 0.4331, 0.8988], ["O", 0.8976, 0.5269, 0.7947], ["O", 0.8294, 0.333, 0.7053], ["Sm", 0.9189, 0.8418, 0.8806], ["O", 0.654, 0.339, 0.9577], ["O", 0.5098, 0.6454, 0.83], ["O", 0.7288, 0.8579, 0.8741], ["O", 0.8275, 0.8208, 0.7067], ["O", 0.9281, 0.8249, 0.9274], ["O", 0.7943, 0.1419, 0.6432], ["Sm", 0.5672, 0.9393, 0.7859], ["O", 0.1336, 0.3726, 0.7485], ["Sm", 0.2461, 0.8293, 0.8693], ["O", 0.8832, 0.7653, 0.8304], ["Sm", 0.2493, 0.148, 0.859], ["O", 0.8439, 0.6852, 0.6488], ["Sm", 0.4, 0.3617, 0.9367], ["O", 0.1468, 0.4783, 0.6914], ["O", 0.3982, 0.2878, 0.8916], ["Sm", 0.9893, 0.6523, 0.9292], ["Sm", 0.1431, 0.995, 0.9371], ["O", 0.6413, 0.4809, 0.6944], ["O", 0.6799, 0.8478, 0.9593], ["O", 0.304, 0.1878, 0.8089], ["O", 0.5083, 0.2773, 0.7479], ["Mg", 0.5642, 0.655, 0.7883], ["Sm", 0.2845, 0.5947, 0.8332], ["O", 0.1575, 0.8471, 0.6472], ["Sm", 0.8619, 0.2978, 0.7992], ["O", 0.1518, 0.8287, 0.9615], ["Mg", 0.136, 0.2308, 0.7242], ["O", 0.6172, 0.1052, 0.8932], ["Sm", 0.4822, 0.4857, 0.8666], ["O", 0.2573, 0.3794, 0.8506], ["O", 0.1454, 0.3075, 0.6438], ["O", 0.9054, 0.1394, 0.9061], ["O", 0.3343, 0.6309, 0.6438], ["O", 0.0255, 0.6708, 0.701], ["O", 0.9713, 0.1936, 0.8151], ["Mg", 0.2887, 0.6057, 0.9066], ["O", 0.6764, 0.3418, 0.6438], ["Sm", 0.8232, 0.4877, 0.674], ["Sm", 0.0258, 0.2783, 0.8641], ["Sm", 0.8509, 0.9671, 0.8248], ["O", 0.3263, 0.3164, 0.7078], ["O", 0.6154, 0.4076, 0.8424]]}, "structure_after_r2scan": {"lattice_angstrom": [[9.567, 5.524, 0.0], [-9.567, 5.524, 0.0], [0.0, 0.0, 46.384]], "sites_fractional": [["Ga", 0.9957, 0.4979, 0.6044], ["Ga", 0.1664, 0.8401, 0.6055], ["Ga", 0.9987, 0.0016, 0.5963], ["Ga", 0.1611, 0.3295, 0.6029], ["Ga", 0.3372, 0.6623, 0.6044], ["Ga", 0.3351, 0.1693, 0.6054], ["Ga", 0.4972, 0.4954, 0.605], ["Ga", 0.6623, 0.8339, 0.6055], ["Ga", 0.4892, 0.9941, 0.6026], ["Ga", 0.6649, 0.3335, 0.6052], ["Ga", 0.8308, 0.6666, 0.6068], ["Ga", 0.8209, 0.1629, 0.603], ["N", 0.1675, 0.6694, 0.5927], ["N", 0.3268, 0.0012, 0.5895], ["N", 0.1672, 0.1657, 0.5897], ["N", 0.3306, 0.4937, 0.5899], ["N", 0.4985, 0.8308, 0.5899], ["N", 0.4996, 0.3333, 0.5903], ["N", 0.6648, 0.6671, 0.5922], ["N", 0.8299, 0.9989, 0.5904], ["N", 0.6566, 0.1637, 0.5898], ["N", 0.8323, 0.5033, 0.591], ["N", 0.9961, 0.8319, 0.5909], ["N", 0.9925, 0.3296, 0.5903], ["Ga", 0.1673, 0.6673, 0.5499], ["Ga", 0.3324, 0.0005, 0.5486], ["Ga", 0.1696, 0.1685, 0.5478], ["Ga", 0.334, 0.4997, 0.5487], ["Ga", 0.4997, 0.8328, 0.5486], ["Ga", 0.5003, 0.3335, 0.5491], ["Ga", 0.6664, 0.6663, 0.5499], ["Ga", 0.8307, 0.9996, 0.548], ["Ga", 0.6646, 0.1669, 0.5486], ["Ga", 0.8328, 0.5003, 0.5494], ["Ga", 0.9995, 0.8305, 0.5484], ["Ga", 0.9991, 0.3333, 0.5487], ["N", 0.0, 0.5, 0.5351], ["N", 0.1667, 0.8333, 0.5351], ["N", 0.0, 0.0, 0.5351], ["N", 0.1667, 0.3333, 0.5351], ["N", 0.3333, 0.6667, 0.5351], ["N", 0.3333, 0.1667, 0.5351], ["N", 0.5, 0.5, 0.5351], ["N", 0.6667, 0.8333, 0.5351], ["N", 0.5, 0.0, 0.5351], ["N", 0.6667, 0.3333, 0.5351], ["N", 0.8333, 0.6667, 0.5351], ["N", 0.8333, 0.1667, 0.5351], ["Ga", 0.0, 0.5, 0.4929], ["Ga", 0.1667, 0.8333, 0.4929], ["Ga", 0.0, 0.0, 0.4929], ["Ga", 0.1667, 0.3333, 0.4929], ["Ga", 0.3333, 0.6667, 0.4929], ["Ga", 0.3333, 0.1667, 0.4929], ["Ga", 0.5, 0.5, 0.4929], ["Ga", 0.6667, 0.8333, 0.4929], ["Ga", 0.5, 0.0, 0.4929], ["Ga", 0.6667, 0.3333, 0.4929], ["Ga", 0.8333, 0.6667, 0.4929], ["Ga", 0.8333, 0.1667, 0.4929], ["N", 0.1667, 0.6667, 0.4791], ["N", 0.3333, 1.0, 0.4791], ["N", 0.1667, 0.1667, 0.4791], ["N", 0.3333, 0.5, 0.4791], ["N", 0.5, 0.8333, 0.4791], ["N", 0.5, 0.3333, 0.4791], ["N", 0.6667, 0.6667, 0.4791], ["N", 0.8333, 1.0, 0.4791], ["N", 0.6667, 0.1667, 0.4791], ["N", 0.8333, 0.5, 0.4791], ["N", 0.0, 0.8333, 0.4791], ["N", 1.0, 0.3333, 0.4791], ["Ga", 0.1667, 0.6667, 0.4369], ["Ga", 0.3333, 1.0, 0.4369], ["Ga", 0.1667, 0.1667, 0.4369], ["Ga", 0.3333, 0.5, 0.4369], ["Ga", 0.5, 0.8333, 0.4369], ["Ga", 0.5, 0.3333, 0.4369], ["Ga", 0.6667, 0.6667, 0.4369], ["Ga", 0.8333, 1.0, 0.4369], ["Ga", 0.6667, 0.1667, 0.4369], ["Ga", 0.8333, 0.5, 0.4369], ["Ga", 0.0, 0.8333, 0.4369], ["Ga", 1.0, 0.3333, 0.4369], ["N", 0.0, 0.5, 0.4231], ["N", 0.1667, 0.8333, 0.4231], ["N", 0.0, 0.0, 0.4231], ["N", 0.1667, 0.3333, 0.4231], ["N", 0.3333, 0.6667, 0.4231], ["N", 0.3333, 0.1667, 0.4231], ["N", 0.5, 0.5, 0.4231], ["N", 0.6667, 0.8333, 0.4231], ["N", 0.5, 0.0, 0.4231], ["N", 0.6667, 0.3333, 0.4231], ["N", 0.8333, 0.6667, 0.4231], ["N", 0.8333, 0.1667, 0.4231], ["Ga", 0.0, 0.5, 0.3809], ["Ga", 0.1667, 0.8333, 0.3809], ["Ga", 0.0, 0.0, 0.3809], ["Ga", 0.1667, 0.3333, 0.3809], ["Ga", 0.3333, 0.6667, 0.3809], ["Ga", 0.3333, 0.1667, 0.3809], ["Ga", 0.5, 0.5, 0.3809], ["Ga", 0.6667, 0.8333, 0.3809], ["Ga", 0.5, 0.0, 0.3809], ["Ga", 0.6667, 0.3333, 0.3809], ["Ga", 0.8333, 0.6667, 0.3809], ["Ga", 0.8333, 0.1667, 0.3809], ["N", 0.1667, 0.6667, 0.3671], ["N", 0.3333, 1.0, 0.3671], ["N", 0.1667, 0.1667, 0.3671], ["N", 0.3333, 0.5, 0.3671], ["N", 0.5, 0.8333, 0.3671], ["N", 0.5, 0.3333, 0.3671], ["N", 0.6667, 0.6667, 0.3671], ["N", 0.8333, 1.0, 0.3671], ["N", 0.6667, 0.1667, 0.3671], ["N", 0.8333, 0.5, 0.3671], ["N", 0.0, 0.8333, 0.3671], ["N", 1.0, 0.3333, 0.3671], ["H", 0.3333, 1.0, 0.3451], ["H", 0.1667, 0.1667, 0.3451], ["H", 0.3333, 0.5, 0.3451], ["H", 0.5, 0.8333, 0.3451], ["H", 0.6667, 0.6667, 0.3451], ["H", 0.6667, 0.1667, 0.3451], ["H", 0.8333, 0.5, 0.3451], ["H", 0.0, 0.8333, 0.3451], ["H", 1.0, 0.3333, 0.3451], ["Ga", 0.0029, 0.4956, 0.9983], ["Ga", 0.1653, 0.8301, 0.0023], ["Ga", 0.0024, 0.0128, 0.0016], ["Ga", 0.1845, 0.3357, 1.0], ["Ga", 0.3379, 0.6639, 0.0001], ["Ga", 0.336, 0.1645, 0.0014], ["Ga", 0.5079, 0.5072, 0.0029], ["Ga", 0.6689, 0.8394, 0.9996], ["Ga", 0.4952, 0.9953, 0.0014], ["Ga", 0.6629, 0.3391, 0.9971], ["Ga", 0.8321, 0.6699, 0.007], ["Ga", 0.8305, 0.1657, 0.0007], ["N", 0.1669, 0.6626, 0.0137], ["N", 0.3305, 0.9961, 0.0154], ["N", 0.1728, 0.168, 0.0157], ["N", 0.3395, 0.5031, 0.0156], ["N", 0.5016, 0.8333, 0.0148], ["N", 0.501, 0.335, 0.0146], ["N", 0.6719, 0.6765, 0.0163], ["N", 0.8329, 0.0026, 0.015], ["N", 0.6638, 0.1708, 0.0128], ["N", 0.8353, 0.5017, 0.0125], ["N", 0.0005, 0.839, 0.0136], ["N", 0.0068, 0.3311, 0.0125], ["Ga", 0.1671, 0.6653, 0.0557], ["Ga", 0.3336, 0.0001, 0.0567], ["Ga", 0.168, 0.1677, 0.0567], ["Ga", 0.3334, 0.5003, 0.0566], ["Ga", 0.5002, 0.8331, 0.0561], ["Ga", 0.5003, 0.3331, 0.0561], ["Ga", 0.6659, 0.6684, 0.0576], ["Ga", 0.8325, 0.9999, 0.0563], ["Ga", 0.666, 0.1673, 0.0553], ["Ga", 0.8333, 0.4979, 0.0559], ["Ga", 0.0014, 0.8358, 0.0567], ["Ga", 0.0015, 0.3326, 0.0551], ["N", 0.0, 0.5, 0.0698], ["N", 0.1667, 0.8333, 0.0698], ["N", 0.0, 0.0, 0.0698], ["N", 0.1667, 0.3333, 0.0698], ["N", 0.3333, 0.6667, 0.0698], ["N", 0.3333, 0.1667, 0.0698], ["N", 0.5, 0.5, 0.0698], ["N", 0.6667, 0.8333, 0.0698], ["N", 0.5, 0.0, 0.0698], ["N", 0.6667, 0.3333, 0.0698], ["N", 0.8333, 0.6667, 0.0698], ["N", 0.8333, 0.1667, 0.0698], ["Ga", 0.0, 0.5, 0.112], ["Ga", 0.1667, 0.8333, 0.112], ["Ga", 0.0, 0.0, 0.112], ["Ga", 0.1667, 0.3333, 0.112], ["Ga", 0.3333, 0.6667, 0.112], ["Ga", 0.3333, 0.1667, 0.112], ["Ga", 0.5, 0.5, 0.112], ["Ga", 0.6667, 0.8333, 0.112], ["Ga", 0.5, 0.0, 0.112], ["Ga", 0.6667, 0.3333, 0.112], ["Ga", 0.8333, 0.6667, 0.112], ["Ga", 0.8333, 0.1667, 0.112], ["N", 0.1667, 0.6667, 0.1258], ["N", 0.3333, 1.0, 0.1258], ["N", 0.1667, 0.1667, 0.1258], ["N", 0.3333, 0.5, 0.1258], ["N", 0.5, 0.8333, 0.1258], ["N", 0.5, 0.3333, 0.1258], ["N", 0.6667, 0.6667, 0.1258], ["N", 0.8333, 1.0, 0.1258], ["N", 0.6667, 0.1667, 0.1258], ["N", 0.8333, 0.5, 0.1258], ["N", 0.0, 0.8333, 0.1258], ["N", 1.0, 0.3333, 0.1258], ["Ga", 0.1667, 0.6667, 0.168], ["Ga", 0.3333, 1.0, 0.168], ["Ga", 0.1667, 0.1667, 0.168], ["Ga", 0.3333, 0.5, 0.168], ["Ga", 0.5, 0.8333, 0.168], ["Ga", 0.5, 0.3333, 0.168], ["Ga", 0.6667, 0.6667, 0.168], ["Ga", 0.8333, 1.0, 0.168], ["Ga", 0.6667, 0.1667, 0.168], ["Ga", 0.8333, 0.5, 0.168], ["Ga", 0.0, 0.8333, 0.168], ["Ga", 1.0, 0.3333, 0.168], ["N", 0.0, 0.5, 0.1818], ["N", 0.1667, 0.8333, 0.1818], ["N", 0.0, 0.0, 0.1818], ["N", 0.1667, 0.3333, 0.1818], ["N", 0.3333, 0.6667, 0.1818], ["N", 0.3333, 0.1667, 0.1818], ["N", 0.5, 0.5, 0.1818], ["N", 0.6667, 0.8333, 0.1818], ["N", 0.5, 0.0, 0.1818], ["N", 0.6667, 0.3333, 0.1818], ["N", 0.8333, 0.6667, 0.1818], ["N", 0.8333, 0.1667, 0.1818], ["Ga", 0.0, 0.5, 0.224], ["Ga", 0.1667, 0.8333, 0.224], ["Ga", 0.0, 0.0, 0.224], ["Ga", 0.1667, 0.3333, 0.224], ["Ga", 0.3333, 0.6667, 0.224], ["Ga", 0.3333, 0.1667, 0.224], ["Ga", 0.5, 0.5, 0.224], ["Ga", 0.6667, 0.8333, 0.224], ["Ga", 0.5, 0.0, 0.224], ["Ga", 0.6667, 0.3333, 0.224], ["Ga", 0.8333, 0.6667, 0.224], ["Ga", 0.8333, 0.1667, 0.224], ["N", 0.1667, 0.6667, 0.2378], ["N", 0.3333, 1.0, 0.2378], ["N", 0.1667, 0.1667, 0.2378], ["N", 0.3333, 0.5, 0.2378], ["N", 0.5, 0.8333, 0.2378], ["N", 0.5, 0.3333, 0.2378], ["N", 0.6667, 0.6667, 0.2378], ["N", 0.8333, 1.0, 0.2378], ["N", 0.6667, 0.1667, 0.2378], ["N", 0.8333, 0.5, 0.2378], ["N", 0.0, 0.8333, 0.2378], ["N", 1.0, 0.3333, 0.2378], ["H", 0.3333, 1.0, 0.2598], ["H", 0.1667, 0.1667, 0.2598], ["H", 0.3333, 0.5, 0.2598], ["H", 0.5, 0.8333, 0.2598], ["H", 0.6667, 0.6667, 0.2598], ["H", 0.6667, 0.1667, 0.2598], ["H", 0.8333, 0.5, 0.2598], ["H", 0.0, 0.8333, 0.2598], ["H", 1.0, 0.3333, 0.2598], ["Mg", 0.5114, 0.3183, 0.6654], ["Sm", 0.9615, 0.2708, 0.6672], ["Sm", 0.1676, 0.2448, 0.7873], ["O", 0.4118, 0.826, 0.8135], ["Mg", 0.0943, 0.6205, 0.7889], ["O", 0.8552, 0.3241, 0.8493], ["Sm", 0.644, 0.1803, 0.7307], ["Sm", 0.606, 0.1744, 0.8526], ["Mg", 0.3822, 0.1547, 0.7174], ["Sm", 0.2043, 0.8238, 0.7313], ["O", 0.2306, 0.3454, 0.9613], ["O", 0.3519, 0.8233, 0.6973], ["O", 0.5006, 0.4837, 0.6446], ["O", 0.1185, 0.8084, 0.7788], ["O", 0.9661, 0.6611, 0.8833], ["O", 0.8128, 0.1517, 0.9613], ["Sm", 0.6011, 0.9914, 0.6697], ["O", 0.0305, 0.055, 0.8569], ["O", 0.42, 0.9769, 0.7562], ["O", 0.4682, 0.975, 0.9623], ["O", 0.6865, 0.0103, 0.8412], ["O", 0.4702, 0.6153, 0.7022], ["O", 0.3446, 0.1748, 0.6442], ["O", 0.1984, 0.0075, 0.7059], ["Sm", 0.8464, 0.987, 0.7348], ["O", 0.4689, 0.712, 0.7604], ["Sm", 0.5146, 0.4745, 0.7316], ["O", 0.1704, 0.6181, 0.7492], ["Sm", 0.3191, 0.9747, 0.7997], ["O", 0.0589, 0.0597, 0.7571], ["O", 0.1677, 0.9626, 0.8925], ["O", 0.5052, 0.1345, 0.6904], ["O", 0.5588, 0.5432, 0.9658], ["Sm", 0.3077, 0.4388, 0.6712], ["Sm", 0.0235, 0.4053, 0.7325], ["O", 0.447, 0.5534, 0.9118], ["Mg", 0.5236, 0.6731, 0.9457], ["O", 0.1194, 0.4463, 0.7921], ["Sm", 0.6534, 0.6789, 0.6717], ["O", 0.3386, 0.1521, 0.9622], ["Sm", 0.0274, 0.2902, 0.9411], ["Mg", 0.3163, 0.8055, 0.9482], ["O", 0.1206, 0.644, 0.8326], ["Mg", 0.4653, 0.7708, 0.7206], ["O", 0.9928, 0.4884, 0.6437], ["O", 0.3629, 0.6942, 0.8698], ["O", 0.6653, 0.5618, 0.7713], ["Mg", 0.3358, 0.0168, 0.6635], ["O", 0.0142, 0.0575, 0.9631], ["O", 0.75, 0.8574, 0.7815], ["Mg", 0.8463, 0.9534, 0.9408], ["Mg", 0.7287, 0.0014, 0.8854], ["Mg", 0.5381, 0.8117, 0.8489], ["O", 0.6064, 0.1715, 0.8018], ["Sm", 0.6337, 0.1505, 0.94], ["O", 0.8236, 0.1822, 0.7572], ["Sm", 0.8838, 0.7304, 0.7801], ["O", 0.984, 0.1197, 0.6977], ["O", 0.4352, 0.9465, 0.64], ["O", 0.9895, 0.4709, 0.9591], ["O", 0.3892, 0.452, 0.7838], ["O", 0.6631, 0.8494, 0.6449], ["Mg", 0.2883, 0.5353, 0.7612], ["O", 0.6339, 0.9636, 0.7199], ["Sm", 0.0068, 0.8788, 0.6786], ["Sm", 0.1953, 0.6806, 0.6645], ["O", 0.2113, 0.7153, 0.9146], ["O", 0.3657, 0.0153, 0.8489], ["Sm", 0.5412, 0.3495, 0.7954], ["O", 0.3546, 0.6654, 0.961], ["Sm", 0.8773, 0.5445, 0.8424], ["O", 0.1028, 0.411, 0.9013], ["O", 0.8862, 0.5154, 0.7924], ["O", 0.8317, 0.3208, 0.7024], ["Sm", 0.9248, 0.845, 0.8813], ["O", 0.6441, 0.3425, 0.9576], ["O", 0.5293, 0.651, 0.8286], ["O", 0.707, 0.8217, 0.8744], ["O", 0.8177, 0.805, 0.7075], ["O", 0.9193, 0.8125, 0.9295], ["O", 0.7792, 0.1375, 0.6413], ["Sm", 0.5726, 0.9325, 0.7803], ["O", 0.1837, 0.3464, 0.7422], ["Sm", 0.2246, 0.7967, 0.8694], ["O", 0.8861, 0.7594, 0.8283], ["Sm", 0.2683, 0.1498, 0.8602], ["O", 0.8441, 0.691, 0.6467], ["Sm", 0.4368, 0.3596, 0.9388], ["O", 0.1348, 0.4727, 0.6909], ["O", 0.4314, 0.2942, 0.892], ["Sm", 0.9921, 0.6378, 0.9304], ["Sm", 0.1506, 0.9927, 0.939], ["O", 0.6413, 0.4772, 0.6948], ["O", 0.6748, 0.8441, 0.9603], ["O", 0.3148, 0.1764, 0.8094], ["O", 0.5085, 0.2704, 0.7484], ["Mg", 0.5653, 0.6501, 0.7876], ["Sm", 0.2895, 0.5718, 0.8266], ["O", 0.1567, 0.8583, 0.6453], ["Sm", 0.8645, 0.2916, 0.7999], ["O", 0.1505, 0.8137, 0.9625], ["Mg", 0.1533, 0.1738, 0.7201], ["O", 0.6176, 0.0833, 0.8955], ["Sm", 0.5029, 0.5083, 0.8679], ["O", 0.2647, 0.3759, 0.8517], ["O", 0.1371, 0.2929, 0.641], ["O", 0.9053, 0.0959, 0.907], ["O", 0.3392, 0.627, 0.6427], ["O", 0.0292, 0.6991, 0.6974], ["O", 0.9727, 0.1788, 0.8149], ["Mg", 0.2829, 0.5813, 0.9053], ["O", 0.6758, 0.349, 0.6438], ["Sm", 0.8351, 0.4993, 0.6752], ["Sm", 0.0204, 0.2598, 0.8648], ["Sm", 0.843, 0.9497, 0.8251], ["O", 0.3478, 0.2984, 0.7024], ["O", 0.6276, 0.4062, 0.8432]]}, "definitions": "The barrier for holes is the channel's valence edge less the insulator's, and that for electrons is the insulator's conduction edge less the channel's. By our own rule, the glass's valence edge passes over one filled level for every 20 anions, which in oxides usually puts it 0.2 to 0.7 eV under the highest, and with nitrogen can put it further. Its conduction edge passes over up to as many empty levels that are spread over fewer than ten atoms.", "run_times": ["r²SCAN and HSE06 on the channel's crystal in our DFT code (4 atoms): 11 s on 16 vCPUs (Intel Xeon).", "melt, quench and vibrations of the glass with PET-MAD, 6 runs (101 atoms): 1,497 to 2,161 s each on 4 vCPUs (AMD EPYC).", "r²SCAN relaxation of the glass in our DFT code, 6 runs (101 atoms): 133 to 347 s each on 16 vCPUs (Intel Xeon).", "levels of the glass in our DFT code, once with HSE06 and twice with dielectric-dependent PBE0, 6 runs (101 atoms): 343 to 809 s each on 16 vCPUs (Intel Xeon).", "melt and quench of the insulator on the channel with PET-MAD, 10 runs (285 atoms): 1,226 to 1,801 s each on 16 vCPUs (AMD EPYC, Intel Xeon).", "r²SCAN relaxation of the stack in our DFT code, 10 runs (375 atoms): 490 to 1,207 s each on 16 vCPUs (Intel Xeon)."]}